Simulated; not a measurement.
{"formula": "Zn2Si2As3P", "space_group": "C2", "property": "shifts of the vibrations at Γ with pressure", "method": {"name": "harmonic modes at Γ, from force constants by perturbation theory in r²SCAN, in cells with 2% less and more volume, with the shape and atoms relaxed", "program": "The DFT code, with our own scripts for the modes and their slopes", "known_error": "In our tests on 14 insulators without moments, half of 62 measured slopes, all under 10 cm⁻¹ per GPa, were met within 0.4, and nine in ten within 1.1."}, "notes": ["A Grüneisen parameter is −d ln ν/d ln V, and a slope is that times the frequency over the bulk modulus, both at zero pressure and 0 K.", "In our tests, two codes' Grüneisen parameters differed by up to 0.15 for lines above 170 cm⁻¹, and mostly by up to 0.4 for those from 90 to 150, and none under 90 was compared. For a line near 90 cm⁻¹ that pressure softens fast, they were −5.9 and −4.4.", "Polar modes are taken at their transverse frequencies.", "The cell's angles change too, so the axes' changes needn't add up to the volume's.", "The remaining notes are on the crystal's structure and ground state.", "The gap in r²SCAN is typically 20 to 30% too narrow, by our tests."], "values": {"highest_mode_slope_cm-1_per_GPa": 7.8, "highest_mode_gruneisen_parameter": 1.4, "least_gruneisen_parameter_of_modes_from_50_cm-1": -0.9, "modes": [{"frequency_cm-1": 87, "symmetry": "A", "allowed_in": "Raman and infrared", "gruneisen_parameter": -0.9, "slope_cm-1_per_GPa": -0.9, "kinetic_energy_and_motion": "Zn 54%, As 38%"}, {"frequency_cm-1": 88, "symmetry": "B", "allowed_in": "Raman and infrared", "gruneisen_parameter": -0.8, "slope_cm-1_per_GPa": -0.8, "kinetic_energy_and_motion": "Zn 55%, As 36%"}, {"frequency_cm-1": 118, "symmetry": "A", "allowed_in": "Raman and infrared", "gruneisen_parameter": 0.3, "slope_cm-1_per_GPa": 0.5, "kinetic_energy_and_motion": "Zn 67%, As 24%"}, {"frequency_cm-1": 122, "symmetry": "B", "allowed_in": "Raman and infrared", "gruneisen_parameter": 0.3, "slope_cm-1_per_GPa": 0.4, "kinetic_energy_and_motion": "Zn 42%, As 39%, Si 16%"}, {"frequency_cm-1": 139, "symmetry": "A", "allowed_in": "Raman and infrared", "gruneisen_parameter": 0.1, "slope_cm-1_per_GPa": 0.2, "kinetic_energy_and_motion": "As 62%, Zn 22%, Si 15%"}, {"frequency_cm-1": 154, "symmetry": "B", "allowed_in": "Raman and infrared", "gruneisen_parameter": 0.2, "slope_cm-1_per_GPa": 0.4, "kinetic_energy_and_motion": "As 42%, Zn 23%, Si 22%"}, {"frequency_cm-1": 207, "symmetry": "A", "allowed_in": "Raman and infrared", "gruneisen_parameter": 1.56, "slope_cm-1_per_GPa": 4.0, "kinetic_energy_and_motion": "As 58%, Zn 39%"}, {"frequency_cm-1": 209, "symmetry": "B", "allowed_in": "Raman and infrared", "gruneisen_parameter": 1.47, "slope_cm-1_per_GPa": 3.8, "kinetic_energy_and_motion": "Zn 56%, As 37%"}, {"frequency_cm-1": 214, "symmetry": "B", "allowed_in": "Raman and infrared", "gruneisen_parameter": 1.35, "slope_cm-1_per_GPa": 3.6, "kinetic_energy_and_motion": "As 82%"}, {"frequency_cm-1": 224, "symmetry": "A", "allowed_in": "Raman and infrared", "gruneisen_parameter": 1.32, "slope_cm-1_per_GPa": 3.7, "kinetic_energy_and_motion": "As 64%, Zn 26%"}, {"frequency_cm-1": 235, "symmetry": "B", "allowed_in": "Raman and infrared", "gruneisen_parameter": 1.54, "slope_cm-1_per_GPa": 4.5, "kinetic_energy_and_motion": "As 65%, Zn 33%"}, {"frequency_cm-1": 235, "symmetry": "A", "allowed_in": "Raman and infrared", "gruneisen_parameter": 1.74, "slope_cm-1_per_GPa": 5.0, "kinetic_energy_and_motion": "As 56%, Zn 44%"}, {"frequency_cm-1": 265, "symmetry": "B", "allowed_in": "Raman and infrared", "gruneisen_parameter": 1.08, "slope_cm-1_per_GPa": 3.5, "kinetic_energy_and_motion": "As 53%, P 27%, Si 16%"}, {"frequency_cm-1": 287, "symmetry": "A", "allowed_in": "Raman and infrared", "gruneisen_parameter": 1.09, "slope_cm-1_per_GPa": 3.9, "kinetic_energy_and_motion": "P 44%, Si 23%, Zn 17%"}, {"frequency_cm-1": 322, "symmetry": "B", "allowed_in": "Raman and infrared", "gruneisen_parameter": 1.52, "slope_cm-1_per_GPa": 6.0, "kinetic_energy_and_motion": "P 80%"}, {"frequency_cm-1": 380, "symmetry": "B", "allowed_in": "Raman and infrared", "gruneisen_parameter": 1.31, "slope_cm-1_per_GPa": 6.2, "kinetic_energy_and_motion": "Si 78%, As 21%; stretches Si–As"}, {"frequency_cm-1": 386, "symmetry": "A", "allowed_in": "Raman and infrared", "gruneisen_parameter": 1.37, "slope_cm-1_per_GPa": 6.5, "kinetic_energy_and_motion": "Si 81%, As 17%; stretches Si–As"}, {"frequency_cm-1": 396, "symmetry": "B", "allowed_in": "Raman and infrared", "gruneisen_parameter": 1.09, "slope_cm-1_per_GPa": 5.3, "kinetic_energy_and_motion": "Si 80%, As 16%; stretches Si–As"}, {"frequency_cm-1": 401, "symmetry": "A", "allowed_in": "Raman and infrared", "gruneisen_parameter": 1.13, "slope_cm-1_per_GPa": 5.6, "kinetic_energy_and_motion": "Si 87%; stretches Si–As"}, {"frequency_cm-1": 439, "symmetry": "A", "allowed_in": "Raman and infrared", "gruneisen_parameter": 1.25, "slope_cm-1_per_GPa": 6.8, "kinetic_energy_and_motion": "Si 64%, P 33%; stretches Si–P"}, {"frequency_cm-1": 456, "symmetry": "B", "allowed_in": "Raman and infrared", "gruneisen_parameter": 1.4, "slope_cm-1_per_GPa": 7.8, "kinetic_energy_and_motion": "Si 51%, P 47%; stretches Si–P"}], "bulk_modulus_GPa": 81, "percent_change_of_axes_for_1_percent_of_volume": {"a": 0.33, "b": 0.33, "c": 0.34}}, "structure": {"cell": {"a": 12.112, "b": 5.557, "c": 5.537, "beta": 116.85}, "sites": [["Zn", "4c", 0.1212, 0, 0.8621], ["Si", "4c", 0.1232, 0.514, 0.3786], ["As", "2a", 0, 0.2726, 0], ["As", "4c", 0.2499, 0.7599, 0.2611], ["P", "2b", 0, 0.74, 0.5]], "relaxed_in": "r²SCAN", "starting_structure": "a calculated one from the Materials Project"}, "ground_state": {"method": "r²SCAN", "program": "dft", "energy_above_hull_meV_per_atom": 4, "magnetic_order": "none"}, "notes_on_the_results": {"notes": ["A separate calculation of its harmonic spectrum, by frozen waves, found no imaginary mode at its own wavevectors."]}, "run_times": {"this_property": ["r²SCAN relaxation in a fixed cell, 7 runs (8 atoms, 245 k-points): from 11 s (2 steps) to 30 s (4 steps) on 16 vCPUs (AMD EPYC), summing to 2.3 min.", "r²SCAN DFPT Γ-point phonons with their ground state, 3 runs (8 atoms, 128 k-points): 24 to 27 s each on 16 vCPUs (AMD EPYC), summing to 76 s.", "Together these used 57 vCPU-minutes."]}}